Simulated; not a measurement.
{"formula": "C5H4O3", "space_group": "P2_1/c", "property": "Bader charges", "method": {"name": "r²SCAN+rVV10, with Bader's analysis of the density", "program": "our DFT code", "known_error": "In our tests on over 100 crystals, our DFT code's and VASP's mean charges of an element differed by 0.01 e in the median, and by about 0.3 e at most, in perchlorates, where our DFT code's match a calculation with all the electrons."}, "notes": ["Sites are numbered by element in the order of the structure's list, and are given only where an element's atoms differ by 0.05 e or more.", "A Bader charge is not an oxidation state: in a salt it's usually smaller, and in an alloy it also counts how the atoms share the space.", "Our own script averages the atoms' charges, and gives any maximum of the density on a bond between two like atoms of a non-metal or metalloid to those atoms.", "The remaining notes are on the crystal's structure and ground state.", "In a crystal of molecules, the gap in r²SCAN+rVV10 was typically 35 to 45% narrower than by G₀W₀ in our tests."], "structure": {"cell": {"a": 5.001, "b": 5.793, "c": 15.622, "beta": 87.68}, "sites": [["C", "4e", 0.0198, 0.2205, 0.3811], ["C", "4e", 0.0518, 0.5521, 0.622], ["C", "4e", 0.1512, 0.5997, 0.175], ["C", "4e", 0.2267, 0.1223, 0.4327], ["C", "4e", 0.3117, 0.7383, 0.7082], ["H", "4e", 0.0222, 0.6011, 0.4082], ["H", "4e", 0.1481, 0.0828, 0.6888], ["H", "4e", 0.4665, 0.7428, 0.7541], ["H", "4e", 0.4964, 0.697, 0.99], ["O", "4e", 0.2537, 0.5251, 0.6755], ["O", "4e", 0.2687, 0.5881, 0.9349], ["O", "4e", 0.3606, 0.2253, 0.9761]], "relaxed_in": "r²SCAN+rVV10", "starting_structure": "a measured one from the Crystallography Open Database"}, "values": {"mean_charges_e": {"C": 0.51, "H": 0.27, "O": -1.21}, "charges_of_unlike_sites_e": {"C1": 0.03, "C2": 0.48, "C3": 0.01, "C4": 1.66, "C5": 0.38, "H1": 0.18, "H2": 0.1, "H3": 0.13, "H4": 0.66, "O1": -1.16, "O2": -1.26, "O3": -1.23}, "mean_basin_volumes_Å3": {"C": 9.4, "H": 4.6, "O": 15.9}}, "ground_state": {"method": "r²SCAN+rVV10", "program": "our DFT code", "energy_above_hull_meV_per_atom": 250, "magnetic_order": "none"}, "notes_on_the_results": {"notes": ["The remaining notes are on the crystal's structure and ground state.", "Its volume ends 9% smaller than in the measured structure from which it began. The calculation leaves out thermal and zero-point expansion."]}, "run_times": {"this_property": ["Our DFT code, r²SCAN+rVV10 single point with Bader charges (48 atoms, 100 k-points): 24 s on 16 vCPUs (AMD EPYC)."]}}